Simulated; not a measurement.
{"formula": "BaSr3Cu", "space_group": "Pm-3m", "property": "Bader charges", "method": {"name": "r²SCAN, with Bader's analysis of the density", "program": "our DFT code", "known_error": "In our tests on over 100 crystals, our DFT code's and VASP's mean charges of an element differed by 0.01 e in the median, and by about 0.3 e at most, in perchlorates, where our DFT code's match a calculation with all the electrons."}, "notes": ["A Bader charge is not an oxidation state: in a salt it's usually smaller, and in an alloy it also counts how the atoms share the space.", "Our own script averages the atoms' charges, and gives any maximum of the density on a bond between two like atoms of a non-metal or metalloid to those atoms.", "Electrons between the atoms, as in an electride, count as an atom's unless the density has a maximum there."], "values": {"mean_charges_e": {"Ba": 0.37, "Sr": 0.66, "Cu": -2.35}, "mean_basin_volumes_Å3": {"Ba": 56.6, "Sr": 41.1, "Cu": 59.9}}, "structure": {"cell": {"a": 6.213}, "sites": [["Ba", "1a", 0, 0, 0], ["Sr", "3c", 0, 0.5, 0.5], ["Cu", "1b", 0.5, 0.5, 0.5]], "relaxed_in": "r²SCAN", "starting_structure": "a calculated one from the Alexandria database"}, "ground_state": {"method": "r²SCAN", "program": "our DFT code", "energy_above_hull_meV_per_atom": 56, "magnetic_order": "none"}, "run_times": {"this_property": ["Our DFT code, r²SCAN single point with Bader charges (5 atoms, 500 k-points): 10 s on 4 vCPUs (AMD EPYC)."]}}